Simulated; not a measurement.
{"subject": "A step of wet etching: the Si–O bond of Si(CH₃)₃–OH, attacked in water by HF with H₃O⁺, with 3 further water molecules", "context": "The cluster is a free molecule that stands for one site of a low-k organosilicate, with no lattice to hold it. The etchant is met in acidified HF. Clusters and etchants are crossed systematically, so this needn't be a workable etch, and one step's rate isn't a film's etch rate.", "cluster_smiles": "C[Si:1](C)(C)[OH:2]", "etchant_smiles": "[FH:3].[OH3+]", "numbered_atoms": "1 is the centre, 2 leaves it, and 3 or an atom like it attacks. Protons on N, O, S and halogens are free to move, so the names are of the starting forms.", "total_charge": 1, "method": {"search": "A learned potential (OrbMol-v2), with a correction for the solvent that we fitted to DFT, searched at random for the complexes, intermediates and saddles, with protons passing directly or by way of the other molecules. It kept only paths on which the named etchant breaks the named bond, though a water may bind the centre too, and which leave the cluster's other bonds whole. So an attack by another of the molecules, on another bond or on a capping group may be faster. Most of that search ran on a quicker network that we taught to copy the potential, which then refined the lowest. All structures are closed shells, so no path by way of radicals, or of the solid's own electrons and holes, was searched.", "structures_and_vibrations": "B3LYP-D4 in PySCF, in a C-PCM continuum of water with SMD's radii (but at least 2 Å for metals), then converged the lowest candidates, followed each saddle downhill to both its ends by relaxations in short steps, and gave the vibrations, by differences of its forces. Its basis is def2-SVP on H to F, and def2-TZVP on heavier atoms without the main groups' f functions, with diffuse functions on N, chalcogens and halogens. Every structure, vibration and energy here is from DFT or beyond. ", "energies": "Final energies are single points by PySCF, in the def2-TZVPD basis with density fitting, in SMD's continuum of water at 25 °C, with SMD18's radii for Br and I and at least 2 Å for each metal. Elements past Kr have def2's scalar-relativistic core potentials, and there is no other relativity, no spin–orbit coupling and no counterpoise correction. The second continuum is C-PCM, with 1.2 times the van der Waals radii (1.32 Å for H, and at least 2.4 Å for metals) and no surface tensions. The values in a vacuum are on the same structures. There most ions with two or more negative charges don't bind their last electrons, which only the basis holds in. CCSD(T) is a composite estimate of its basis limit in a vacuum, with ωB97M-V's solvation energy added: Hartree–Fock in quadruple zeta, MP2's correlation extrapolated from triple and quadruple zeta (both by PySCF), and Psi4's DLPNO-CCSD(T) less its local MP2 in triple zeta, with its normal cut-offs, but for a tight one on pairs and looser ones on triples. The bases are jun-cc-pV(n+d)Z for H, B to F and Al to Cl, cc-pwCVnZ for the d block, and aug-cc-pwCVnZ less its highest diffuse shell for the heavier p block, with core potentials from Cu on. The d block's outer cores and the heavier p block's d shells are correlated, and other cores are frozen. On 14 small reactions of ours, the local approximation was 0.014 eV (0.6% of their mean size) from canonical CCSD(T) on average, and at most 0.04 eV (3%), and bound every complex a little too weakly.", "charges_and_bond_orders": "Charges, Wiberg's bond orders (both in intrinsic atomic orbitals) and frontier levels are ωB97M-V's in SMD. Atoms are numbered by their lines in that point's own structure, and angles are in degrees.", "free_energies": "A free energy adds to each method's energy the zero-point and thermal terms of a rigid rotor and harmonic oscillator, with Grimme's free-rotor entropy for soft modes, at 1 mol/L. Each state is the lowest arrangement that was found for it, with no symmetry number or entropy of conformers, so values are for one bond. Changes of conformer and of hydrogen bonds, the moves of protons away from an intermediate's centre or within the reactants' and products' complexes, and a metal's uptake of water are all taken to be fast.", "barriers_and_rates": "The barrier is the largest rise in free energy along the path, from the separate reactants, their complex, or any intermediate that is reached before that rise's top. B3LYP-D4, with estimated thermal terms, judges which minima off the path are so reached. But where such a minimum seemed deep enough to raise the barrier, and its way in lay within about 30 kJ/mol of that top, ωB97M-V at 25 °C settles it for all methods. Every method's barrier is along the path that is lowest by ωB97M-V, which needn't be its own lowest. Rates are Eyring's, with no tunnelling or recrossing. The continuum is that of pure water at 25 °C at every temperature, which is a rough stand-in for a hot or concentrated bath, and its own entropy is counted in the energy. Bringing molecules together costs a gas's entropy here, so a barrier from the separate reactants probably grows too fast with temperature, by roughly 15 kJ/mol in 100 K, and these rates give no reliable activation energy."}, "known_errors": "These calculations missed their check against measurements, in every method. On 31 measured rates of molecules in water, ωB97M-V's barriers are 13 kJ/mol (17%) off on average, which is over a hundredfold in rate. It orders 49 of 53 clearly different pairs of molecules' rates rightly, but its differences are about as far off as the measured ones are large. Against 19 etch rates of Si, Ge and their compounds, each taken as one site's barrier, it's 27 kJ/mol (30%) off, and orders only 16 of 21 clear pairs rightly, so it doesn't predict selectivities. Its 22 activation energies are 30 kJ/mol (51%) too low on average. No molecule tested an oxidation, fluoride's attack on Si, or any bond of Si or Ge but Si–O, and nothing tested HfO₂, ZrO₂, a low-k film or any III–V compound but AlN. For Si–O bonds, ωB97M-V's barriers are 13 kJ/mol (19%) too high on average for four methylsiloxanes with H₃O⁺ and OH⁻, but 30 (30%) too low against six etch rates of silica. In our own tests, three new searches in place of the one, with an earlier and less thorough way of following them up, moved 102 barriers by 4 kJ/mol (6%) on average, 13 of them by over 10, and by at most 26. Converging and vibrating the structures again in a triple-zeta basis on every atom moved 21 smaller cases' barriers by 1.2 kJ/mol (1.4%) on average, and by at most 4. The forces leave out the grid's response. Adding it, on a finer grid, moved 34 structures' free energies by 0.3 kJ/mol on average (0.4% of a typical barrier), and by at most 3.", "separate_reactants": {"about": "The zero of every level is the cluster alone at 1 mol/L, and the etchant together with its waters at 1 mol/L, each in the continuum. That leaves out the coming together of HF and H₃O⁺ from a dilute bath, whose free energy is +21 kJ/mol by ωB97M-V at 1 mol/L, from three waters round each.", "cluster": {"centre": "Si2", "centre's_charge": 1.61, "centre's_neighbours": [{"atoms": "Si2–O5", "group": "OH, which leaves", "length_ang": 1.684, "bond_order": 0.73, "charge": -0.92, "hydrogen_bonds_accepted": 0}, {"atoms": "Si2–C1", "group": "CH₃", "length_ang": 1.867, "bond_order": 0.82, "charge": -0.92, "angle_from_the_leaving_atom": 109}, {"atoms": "Si2–C3", "group": "CH₃", "length_ang": 1.862, "bond_order": 0.84, "charge": -0.91, "angle_from_the_leaving_atom": 104}, {"atoms": "Si2–C4", "group": "CH₃", "length_ang": 1.867, "bond_order": 0.82, "charge": -0.92, "angle_from_the_leaving_atom": 109}], "highest_filled_eV": -10.185, "lowest_empty_eV": 0.965}, "etchant_with_its_waters": {"molecules": "HF + H₃O⁺ + 3 H₂O", "highest_filled_eV": -12.274, "imaginary_modes_counted_as_real_per_cm": ["30i"]}}, "mechanism": "direct: no adduct of the new group was found to lie on the path", "lowest_path_found": [{"point": "the reactants' complex", "molecules": "SiC₃H₁₀O + HF + H₃O⁺ + 3 H₂O", "free_energy_at_25_C_kJ_per_mol": {"ωB97M-V": 20.8, "PBE0-D3(BJ)": 18.4, "r²SCAN-D4": 20.3, "LC-ωPBE-D3(BJ)": 22.7, "ωB97M-V in C-PCM": 24.1}, "energy_without_thermal_terms_by_ωB97M-V_kJ_per_mol": -44.3, "centre": "Si2", "centre's_charge": 1.59, "centre's_neighbours": [{"atoms": "Si2–O5", "group": "OH, which leaves", "length_ang": 1.715, "bond_order": 0.66, "charge": -0.83, "hydrogen_bonds_accepted": 2}, {"atoms": "Si2–C1", "group": "CH₃", "length_ang": 1.861, "bond_order": 0.84, "charge": -0.91, "angle_from_the_leaving_atom": 107}, {"atoms": "Si2–C3", "group": "CH₃", "length_ang": 1.857, "bond_order": 0.85, "charge": -0.9, "angle_from_the_leaving_atom": 104}, {"atoms": "Si2–C4", "group": "CH₃", "length_ang": 1.86, "bond_order": 0.84, "charge": -0.91, "angle_from_the_leaving_atom": 108}]}, {"point": "saddle 1", "what": "Between the two ends of its descents, Si2–F6 forms, Si2–O5 breaks, H20 moves from O9 to O5, H21 moves from F6 to O7 and H22 moves from O7 to O10.", "unstable_mode_per_cm": "229i", "that_mode_mostly_changes": ["O7–H21", "F6–H21", "Si2–F6"], "free_energy_at_25_C_kJ_per_mol": {"ωB97M-V": 53.4, "PBE0-D3(BJ)": 61.5, "r²SCAN-D4": 59.2, "LC-ωPBE-D3(BJ)": 59.6, "ωB97M-V in C-PCM": 53.6}, "energy_without_thermal_terms_by_ωB97M-V_kJ_per_mol": -6.0, "centre": "Si2", "centre's_charge": 1.54, "centre's_neighbours": [{"atoms": "Si2–O5", "group": "OH₂, which leaves", "length_ang": 1.9, "bond_order": 0.43, "charge": -0.7, "hydrogen_bonds_accepted": 0}, {"atoms": "Si2–C1", "group": "CH₃", "length_ang": 1.866, "bond_order": 0.87, "charge": -0.88, "angle_from_the_leaving_atom": 94}, {"atoms": "Si2–C3", "group": "CH₃", "length_ang": 1.865, "bond_order": 0.86, "charge": -0.89, "angle_from_the_leaving_atom": 95}, {"atoms": "Si2–C4", "group": "CH₃", "length_ang": 1.861, "bond_order": 0.87, "charge": -0.89, "angle_from_the_leaving_atom": 93}, {"atoms": "Si2–F6", "group": "F", "length_ang": 2.218, "bond_order": 0.19, "charge": -0.57, "hydrogen_bonds_accepted": 1, "angle_from_the_leaving_atom": 177}], "other_changing_bonds": [{"atoms": "O5–H20", "length_ang": 1.033, "bond_order": 0.64}, {"atoms": "F6–H21", "length_ang": 1.138, "bond_order": 0.41}, {"atoms": "O7–H21", "length_ang": 1.211, "bond_order": 0.42}, {"atoms": "O9–H20", "length_ang": 1.521, "bond_order": 0.19}]}, {"point": "the products' complex", "molecules": "SiC₃H₉F + H₃O⁺ + 4 H₂O", "free_energy_at_25_C_kJ_per_mol": {"ωB97M-V": -11.5, "PBE0-D3(BJ)": -9.4, "r²SCAN-D4": -7.1, "LC-ωPBE-D3(BJ)": -6.3, "ωB97M-V in C-PCM": -9.5}, "energy_without_thermal_terms_by_ωB97M-V_kJ_per_mol": -70.8, "centre": "Si2", "centre's_charge": 1.65, "centre's_neighbours": [{"atoms": "Si2–O5", "group": "OH₃, which leaves", "length_ang": 4.838, "bond_order": 0, "charge": -0.61, "hydrogen_bonds_accepted": 0}, {"atoms": "Si2–C1", "group": "CH₃", "length_ang": 1.855, "bond_order": 0.84, "charge": -0.92}, {"atoms": "Si2–C3", "group": "CH₃", "length_ang": 1.855, "bond_order": 0.85, "charge": -0.92}, {"atoms": "Si2–C4", "group": "CH₃", "length_ang": 1.856, "bond_order": 0.84, "charge": -0.92}, {"atoms": "Si2–F6", "group": "F", "length_ang": 1.667, "bond_order": 0.58, "charge": -0.58, "hydrogen_bonds_accepted": 1}]}], "barrier": {"at_25_C_kJ_per_mol": {"ωB97M-V": 53.4, "PBE0-D3(BJ)": 61.5, "r²SCAN-D4": 59.2, "LC-ωPBE-D3(BJ)": 59.6, "ωB97M-V in C-PCM": 53.6}, "range_over_the_methods_kJ_per_mol": 8.1, "that_range_as_percent_of_ωB97M-V's_barrier": 15, "by_ωB97M-V_it_runs": "from the separate reactants to saddle 1", "its_parts_by_ωB97M-V_kJ_per_mol": {"energy_in_a_vacuum": -51.7, "the_continuum": 45.7, "zero_point_energy": 9.2, "thermal_enthalpy": 2.1, "minus_T_times_entropy": 48.1}, "the_same_rise_by_the_structures'_B3LYP-D4_kJ_per_mol": 66.3}, "rates": [{"celsius": 25, "barrier_by_ωB97M-V_kJ_per_mol": 53.4, "log10_of_the_rate_per_second_with_1_mol_per_L_of_etchant_with_its_parts_together": {"ωB97M-V": 3.4, "PBE0-D3(BJ)": 2.0, "r²SCAN-D4": 2.4, "LC-ωPBE-D3(BJ)": 2.4, "ωB97M-V in C-PCM": 3.4}}, {"celsius": 80, "barrier_by_ωB97M-V_kJ_per_mol": 63.0, "log10_of_the_rate_per_second_with_1_mol_per_L_of_etchant_with_its_parts_together": {"ωB97M-V": 3.6, "PBE0-D3(BJ)": 2.4, "r²SCAN-D4": 2.7, "LC-ωPBE-D3(BJ)": 2.6, "ωB97M-V in C-PCM": 3.5}}], "net_reaction": {"about": "That bond's reaction with the neutral reagent, between separate molecules in the continuum with no explicit water, each at 1 mol/L but for water, which is pure. Against eight measured equilibria, ωB97M-V's net reactions are 28 kJ/mol (109%) too favourable for the four in which HF replaces a borate's OH, and 6 (47%) off on average for the rest. Against the NBS tables (Wagman et al., J. Phys. Chem. Ref. Data 11, Suppl. 2, 1982), ωB97M-V in SMD hydrates a lone HF 14 kJ/mol (43%) too weakly, and a water 4 kJ/mol (16%) too strongly, which by itself makes the side with HF too high.", "smiles": "C[Si](C)(C)O + F >> C[Si](C)(C)F + O", "free_energy_at_25_C_kJ_per_mol": {"ωB97M-V": -44.4, "PBE0-D3(BJ)": -42.7, "r²SCAN-D4": -46.2, "LC-ωPBE-D3(BJ)": -43.6, "CCSD(T)": -43.5, "ωB97M-V in C-PCM": -41.5}, "energy_without_thermal_terms_by_ωB97M-V_kJ_per_mol": -53.0}, "starts_in_the_search": 9702, "series": ["Si–OH, with OH or CH₃ on the centre, in which what changes is the number of CH₃ groups on the centre", "Si(CH₃)₃–OH with each etchant"], "structures_ang": {"the separate cluster": ["C 0.911 1.222 0.912", "Si -0.200 0.143 -0.131", "C 0.673 -0.459 -1.662", "C -0.860 -1.277 0.886", "O -1.486 1.062 -0.714", "H 0.367 1.624 1.784", "H 1.302 2.073 0.330", "H 1.771 0.643 1.290", "H 1.034 0.386 -2.272", "H 1.545 -1.077 -1.388", "H 0.004 -1.074 -2.286", "H -1.527 -1.919 0.288", "H -0.032 -1.901 1.262", "H -1.428 -0.909 1.757", "H -2.073 1.462 -0.056"], "the reactants' complex": ["C 2.350 -1.346 -1.672", "Si 0.827 -0.278 -1.710", "C -0.739 -1.266 -1.571", "C 0.824 0.872 -3.173", "O 0.832 0.677 -0.286", "F -1.046 -2.026 2.233", "O -1.294 1.628 0.901", "O 0.825 -0.522 2.246", "O -2.870 -0.336 1.146", "O -0.278 1.817 3.318", "H 2.387 -1.995 -2.562", "H 2.359 -1.989 -0.777", "H 3.265 -0.730 -1.664", "H -0.742 -1.877 -0.654", "H -0.834 -1.945 -2.434", "H -1.624 -0.610 -1.553", "H 1.722 1.514 -3.174", "H -0.066 1.522 -3.166", "H 0.821 0.294 -4.112", "H 0.925 -0.177 1.328", "H -2.295 -1.046 1.514", "H -0.953 1.793 1.838", "H -0.493 1.296 0.375", "H 1.535 1.344 -0.212", "H -0.228 -1.387 2.239", "H 0.535 0.265 2.762", "H -1.964 0.828 0.970", "H -3.160 -0.662 0.279", "H -0.906 1.757 4.057", "H 0.284 2.585 3.514"], "saddle 1": ["C -0.483 -0.702 -1.370", "Si 0.455 0.858 -0.963", "C 0.991 1.196 0.791", "C 1.208 1.884 -2.322", "O -1.112 1.929 -0.864", "F 2.232 -0.455 -1.166", "O 2.350 -2.224 0.374", "O -1.959 -1.407 1.592", "O -2.790 1.128 0.884", "O 0.674 -1.930 2.346", "H -0.221 -1.509 -0.671", "H -1.571 -0.549 -1.330", "H -0.221 -1.040 -2.385", "H 1.118 2.283 0.927", "H 0.209 0.864 1.491", "H 1.933 0.701 1.061", "H 0.680 1.699 -3.272", "H 1.107 2.956 -2.086", "H 2.273 1.659 -2.467", "H -1.822 1.630 -0.176", "H 2.279 -1.318 -0.427", "H 1.672 -2.100 1.122", "H -0.980 2.886 -0.749", "H -2.541 -1.796 2.265", "H -2.101 -1.950 0.799", "H -0.249 -1.711 2.075", "H -2.530 0.213 1.158", "H -3.691 1.048 0.536", "H 2.130 -3.062 -0.065", "H 0.959 -1.182 2.894"], "the products' complex": ["C 1.916 -0.011 -0.547", "Si 1.255 -1.339 0.567", "C 2.565 -2.502 1.178", "C 0.192 -0.658 1.927", "O -1.579 2.405 -0.599", "F 0.244 -2.265 -0.381", "O -3.069 0.474 0.171", "O -0.947 1.195 -2.761", "O 0.454 2.907 0.926", "O -1.923 -1.159 -1.723", "H 2.606 0.639 0.016", "H 2.467 -0.440 -1.399", "H 1.099 0.617 -0.936", "H 3.125 -2.947 0.339", "H 3.282 -1.957 1.815", "H 2.127 -3.316 1.778", "H -0.625 -0.044 1.515", "H -0.247 -1.461 2.541", "H 0.799 -0.016 2.588", "H -2.175 1.674 -0.184", "H -0.783 2.574 0.015", "H -2.897 0.132 1.063", "H -2.731 -0.219 -0.449", "H -1.202 -1.683 -1.322", "H -1.243 1.991 -1.481", "H 0.005 1.119 -2.931", "H 0.264 3.631 1.544", "H 0.709 2.157 1.488", "H -1.244 0.287 -2.505", "H -2.443 -1.784 -2.252"]}, "run_times": ["search by a learned potential (OrbMol-v2) plus a model of solvation (30 atoms): 733 s on 32 vCPUs (Intel Xeon).", "convergence of saddles, with the descents to their ends, by B3LYP-D4 in C-PCM water, in PySCF (30 atoms): 971 s on 8 vCPUs (AMD EPYC).", "relaxation of the lowest candidates by B3LYP-D4 in C-PCM water, in PySCF, 2 runs (30 atoms): 436 to 632 s each on 8 vCPUs (AMD EPYC).", "vibrations by B3LYP-D4 in C-PCM water, in PySCF, 3 runs (30 atoms): 1,023 to 1,056 s each on 16 vCPUs (AMD EPYC, Intel Xeon).", "search by a learned potential (OrbMol-v2) plus a model of solvation, 3 runs (14 to 15 atoms): 19 to 392 s each on 16 vCPUs (AMD EPYC, Intel Xeon).", "relaxation of the lowest candidates by B3LYP-D4 in C-PCM water, in PySCF, 5 runs (2 to 15 atoms): 12 to 165 s each on 4 vCPUs (AMD EPYC, Intel Xeon).", "vibrations by B3LYP-D4 in C-PCM water, in PySCF, 5 runs (2 to 15 atoms): 7 to 311 s each on 4 vCPUs (AMD EPYC).", "search by a learned potential (OrbMol-v2) plus a model of solvation, 2 runs (2 to 3 atoms): 10 to 11 s each on 4 vCPUs (AMD EPYC).", "def2-TZVPD single points in PySCF, in four functionals in SMD water, and in ωB97M-V also in C-PCM and a vacuum, 8 runs (2 to 30 atoms): 11 to 1,042 s each on 4 vCPUs (AMD EPYC)."]}